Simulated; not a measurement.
{"formula": "GaI3", "space_group": "P2_1/c", "property": "phonon spectrum", "method": {"name": "harmonic phonons by finite displacements in r²SCAN+rVV10", "program": "The DFT code for the forces and phonopy 4.13 for the interpolation, with our own scripts for the force constants and sums", "known_error": "In our tests of r²SCAN on insulators without moments, the highest optical frequency at Γ, without any longitudinal shift, was typically 1.3% from the measured one (91 crystals) and the entropy at 298 K 1.2% (62), with nine in ten within about 6 and 4%, but one soft polar mode was 30% too low."}, "notes": ["The force constants are from frozen waves at 8 distinct wavevectors, on a superlattice that is at least 12 Å across.", "The LO–TO splitting is from Born charges and ε∞ found by perturbation theory with r²SCAN.", "The optical frequencies at Γ are without the shift of the longitudinal modes.", "The sums over the modes are given whether or not the crystal survives to each temperature, and leave out anharmonicity and thermal expansion.", "The low modes, which move whole molecules or free atoms against one another, weren't tested against measurement.", "An instability between the calculated wavevectors could be missed, as could a weak one to a uniform strain.", "The Debye temperature is that of a Debye spectrum with the same mean frequency, and can lie far from the usual one, which rests on the sound waves.", "The dispersion's lines are in the reciprocal axes of the conventional cell, and run from Γ up to the wave that doubles the primitive cell. A point with * is interpolated, which is least sure for the lowest branches, and can make a real mode imaginary. At ζ = 0 the longitudinal modes have their shift for that direction.", "Wavevectors q are in the reciprocal axes of the conventional cell.", "The values leave out spin–orbit coupling.", "The remaining notes are on the crystal's structure and ground state.", "Only estimates put some other structures of this formula higher, so one may still be lower. They rest on stored DFT results in the DFT code's r²SCAN+D4, shifted by a fit to the scale of the DFT code's r²SCAN+rVV10. Only the shift depends on structures that a learned potential relaxed.", "In a crystal of molecules, the gap in r²SCAN+rVV10 was typically 35 to 45% narrower than by G₀W₀ in our tests.", "With spin–orbit coupling a gap in r²SCAN+rVV10 is usually too narrow, so it needn't be nearer the real one than the gap without."], "caution": "Some of these results are doubtful; see the notes after them.", "structure": {"cell": {"a": 9.546, "b": 6.008, "c": 11.78, "beta": 107.75}, "sites": [["Ga", "4e", 0.1979, 0.0016, 0.0489], ["I", "4e", 0.0007, 0.7316, 0.3801], ["I", "4e", 0.3316, 0.2438, 0.4502], ["I", "4e", 0.3334, 0.7522, 0.7135]], "relaxed_in": "r²SCAN+rVV10", "starting_structure": "a measured one from the Crystallography Open Database"}, "values": {"has_imaginary_modes": false, "highest_frequency_cm-1": 275, "optical_frequencies_at_gamma_cm-1": [24, 29, 31, 31, 33, 35, 37, 38, 38, 43, 47, 49, 55, 55, 56, 56, 57, 59, 60, 62, 65, 66, 69, 70, 71, 74, 77, 85, 86, 130, 130, 133, 133, 141, 142, 189, 192, 199, 203, 225, 229, 261, 264, 267, 269], "highest_longitudinal_frequency_at_gamma_cm-1": 275, "frequencies_at_zone_boundary_cm-1": {"q = (0, 0, 1/2)": [17, 17, 20, 20, 25, 25, 31, 31, 34, 34, 38, 38, 46, 46, 51, 51, 54, 54, 59, 59, 61, 61, 63, 63, 66, 66, 70, 70, 76, 76, 85, 85, 130, 130, 133, 133, 142, 142, 192, 192, 202, 202, 227, 227, 264, 264, 271, 271], "q = (1/2, 0, 0)": [18, 20, 24, 25, 27, 28, 31, 32, 32, 34, 37, 41, 43, 44, 46, 48, 54, 56, 57, 59, 60, 62, 62, 65, 66, 68, 70, 71, 74, 77, 84, 88, 130, 133, 133, 134, 142, 142, 189, 192, 200, 222, 225, 229, 261, 264, 267, 269], "q = (1/2, 0, 1/2)": [18, 18, 23, 23, 26, 26, 31, 31, 35, 35, 37, 37, 44, 44, 49, 49, 54, 54, 59, 59, 62, 62, 63, 63, 66, 66, 71, 71, 75, 75, 86, 86, 132, 132, 133, 133, 142, 142, 192, 192, 208, 208, 226, 226, 265, 265, 268, 268], "q = (1/2, 1/2, 0)": [23, 23, 26, 26, 31, 31, 33, 33, 35, 35, 38, 38, 39, 39, 44, 44, 46, 46, 56, 56, 60, 60, 63, 63, 67, 67, 73, 73, 77, 77, 87, 87, 131, 131, 133, 133, 142, 142, 193, 193, 201, 201, 226, 226, 267, 267, 269, 269], "q = (0, 1/2, 1/2)": [24, 24, 29, 29, 29, 29, 33, 33, 34, 34, 40, 40, 42, 42, 42, 42, 51, 51, 56, 56, 59, 59, 60, 60, 65, 65, 73, 73, 79, 79, 86, 86, 130, 130, 133, 133, 141, 141, 193, 193, 199, 199, 227, 227, 266, 266, 270, 270], "q = (0, 1/2, 0)": [24, 24, 28, 28, 30, 30, 32, 32, 34, 34, 35, 35, 40, 40, 45, 45, 51, 51, 56, 56, 59, 59, 61, 61, 67, 67, 73, 73, 78, 78, 86, 86, 130, 130, 133, 133, 141, 141, 194, 194, 199, 199, 227, 227, 266, 266, 270, 270], "q = (1/2, 1/2, 1/2)": [26, 26, 28, 28, 30, 30, 30, 30, 34, 34, 37, 37, 41, 41, 43, 43, 45, 45, 56, 56, 62, 62, 62, 62, 66, 66, 74, 74, 77, 77, 87, 87, 131, 131, 133, 133, 142, 142, 193, 193, 201, 201, 226, 226, 267, 267, 269, 269]}, "dispersion_cm-1": {"(ζ, 0, 0)": {"ζ = 0": [0, 0, 0, 24, 29, 31, 31, 33, 35, 37, 38, 38, 43, 47, 49, 55, 55, 56, 56, 57, 59, 60, 62, 65, 66, 70, 71, 71, 74, 77, 85, 85, 130, 133, 133, 134, 141, 142, 189, 192, 199, 222, 225, 229, 261, 264, 267, 269], "ζ = 1/4*": [11, 12, 18, 25, 27, 30, 31, 32, 34, 34, 37, 40, 44, 45, 50, 52, 55, 55, 56, 58, 60, 61, 62, 65, 66, 69, 70, 71, 74, 77, 85, 87, 130, 133, 133, 134, 141, 142, 189, 192, 200, 222, 225, 229, 261, 264, 267, 269], "ζ = 1/2": [18, 20, 24, 25, 27, 28, 31, 32, 32, 34, 37, 41, 43, 44, 46, 48, 54, 56, 57, 59, 60, 62, 62, 65, 66, 68, 70, 71, 74, 77, 84, 88, 130, 133, 133, 134, 142, 142, 189, 192, 200, 222, 225, 229, 261, 264, 267, 269]}, "(0, ζ, 0)": {"ζ = 0": [0, 0, 0, 25, 29, 31, 31, 33, 35, 37, 38, 38, 43, 47, 49, 55, 55, 56, 56, 57, 59, 61, 62, 65, 66, 69, 70, 71, 75, 77, 85, 85, 130, 130, 133, 133, 141, 142, 189, 197, 200, 203, 225, 229, 261, 264, 267, 275], "ζ = 1/4*": [16, 20, 21, 24, 30, 31, 31, 33, 34, 35, 36, 39, 41, 42, 48, 49, 50, 54, 56, 58, 59, 60, 61, 65, 65, 67, 72, 72, 77, 78, 85, 86, 130, 130, 133, 133, 141, 142, 191, 196, 198, 201, 225, 228, 263, 266, 267, 273], "ζ = 1/2": [24, 24, 28, 28, 30, 30, 32, 32, 34, 34, 35, 35, 40, 40, 45, 45, 51, 51, 56, 56, 59, 59, 61, 61, 67, 67, 73, 73, 78, 78, 86, 86, 130, 130, 133, 133, 141, 141, 194, 194, 199, 199, 227, 227, 266, 266, 270, 270]}, "(0, 0, ζ)": {"ζ = 0": [0, 0, 0, 24, 29, 31, 31, 33, 35, 37, 38, 38, 43, 47, 49, 55, 55, 56, 56, 57, 59, 60, 63, 65, 66, 69, 70, 71, 74, 78, 85, 85, 130, 131, 133, 133, 141, 142, 192, 193, 199, 205, 225, 229, 261, 267, 269, 272], "ζ = 1/4*": [9, 11, 13, 23, 28, 29, 31, 32, 35, 35, 38, 38, 44, 47, 50, 53, 54, 56, 58, 58, 60, 60, 62, 66, 66, 67, 70, 71, 75, 77, 85, 85, 130, 130, 133, 133, 141, 142, 192, 193, 200, 204, 225, 228, 262, 266, 270, 272], "ζ = 1/2": [17, 17, 20, 20, 25, 25, 31, 31, 34, 34, 38, 38, 46, 46, 51, 51, 54, 54, 59, 59, 61, 61, 63, 63, 66, 66, 70, 70, 76, 76, 85, 85, 130, 130, 133, 133, 142, 142, 192, 192, 202, 202, 227, 227, 264, 264, 271, 271]}}, "density_of_states": {"bin_width_cm-1": 20, "percent_of_modes": [2, 23, 18, 19, 4, 0, 8, 4, 0, 6, 3, 4, 0, 8]}, "mean_frequency_cm-1": 98, "mean_frequency_by_element_cm-1": {"Ga": 166, "I": 76}, "debye_temperature_of_the_mean_frequency_K": 189, "widest_gap_cm-1": 47, "branch_groups": [{"branches": 32, "range_cm-1": [0, 88], "kinetic_energy_percent": {"I": 88, "Ga": 12}}, {"branches": 4, "range_cm-1": [130, 134], "kinetic_energy_percent": {"I": 70, "Ga": 30}}, {"branches": 2, "range_cm-1": [141, 142], "kinetic_energy_percent": {"I": 99}}, {"branches": 6, "range_cm-1": [189, 229], "kinetic_energy_percent": {"Ga": 67, "I": 33}}, {"branches": 4, "range_cm-1": [261, 275], "kinetic_energy_percent": {"Ga": 74, "I": 26}}], "zero_point_energy_meV_per_atom": 18.3, "vibrational_free_energy_meV_per_atom": {"50 K": 15, "100 K": 5, "200 K": -31, "298 K": -79, "600 K": -269, "1000 K": -581}, "vibrational_entropy_J_per_K_mol_atoms": {"50 K": 14.0, "100 K": 26.4, "200 K": 41.7, "298 K": 51.2, "600 K": 68.4, "1000 K": 81.1}, "isochoric_heat_capacity_J_per_K_mol_atoms": {"50 K": 15.2, "100 K": 20.4, "200 K": 23.4, "298 K": 24.2, "600 K": 24.8, "1000 K": 24.9}, "isochoric_specific_heat_at_298_K_J_per_g_K": 0.215, "mean_on_site_force_constant_N_per_m": {"Ga": 143, "I": 68}, "rms_displacement_along_one_axis_at_298_K_Å": {"Ga": 0.167, "I": 0.186}, "rms_displacement_along_one_axis_at_0_K_Å": {"Ga": 0.051, "I": 0.052}, "rms_displacement_by_axis_at_298_K_Å": {"Ga": {"a": 0.158, "b": 0.175, "c": 0.169}, "I": {"a": 0.184, "b": 0.19, "c": 0.184}}}, "measured": ["Measured on GaI3 (phase not stated): heat capacity 100 J/(mol K) (298 K).", "Measured on GaI3 (phase not stated): heat capacity 100 J/(mol K), or 25 J/(K·mol of atoms) (298 K).", "Measured on GaI3 (phase not stated): standard entropy 205 J/(mol K) (298 K).", "Measured on GaI3 (phase not stated): standard entropy 204 J/(mol K).", "Measured on GaI3 (phase not stated): standard entropy 203.8 J/(mol K), or 50.95 J/(K·mol of atoms) (298 K)."], "ground_state": {"method": "r²SCAN+rVV10", "program": "dft", "energy_above_hull_meV_per_atom": 0, "magnetic_order": "none"}, "notes_on_the_results": {"notes": ["The zone's boundary is listed only where a wave doubles the cell. The softest mode there has 85% of its kinetic energy on I and 15% on Ga, and moves the atoms mostly along a.", "The displacements are rough, since they rest on long waves that slide layers, chains or molecules past one another."]}, "run_times": {"this_property": ["r²SCAN+rVV10 single point, 109 runs: from 14 s (16 atoms, 64 k-points) to 2.2 min (32 atoms, 32 k-points) on 16 vCPUs, summing to 1.8 h.", "r²SCAN DFPT permittivity and Born charges with their ground state (16 atoms, 32 k-points, further k-points of its own for the field's response): 95 s on 16 vCPUs (Intel Xeon).", "phonopy, phonon spectrum and thermal properties from given force constants (16 atoms): 3 s on 4 vCPUs (AMD EPYC).", "phonopy, phonon density of states from given force constants (16 atoms): 1 s on 4 vCPUs (AMD EPYC).", "phonopy, phonon dispersion from given force constants (16 atoms): 1 s on 4 vCPUs (AMD EPYC).", "Together these used 30 vCPU-hours."]}}